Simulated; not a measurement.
{"material": "amorphous SiO₂/largely crystalline HfO₂ with an oxide layer of 75% Al and 25% Sn", "family": "dipole layers between amorphous silica and largely crystalline hafnia", "design": {"dopant": "Sn", "codopant": "Al", "share": 75}, "added_cations_1e14_per_cm2": {"Al": 5.44, "Sn": 1.81}, "method": "Learned potentials made this structure. NEP89 quenched the two films, and PET-MAD relaxed them, and then, with every mass set to 25 u, melted the middle of the stack at 5000 K, held it at 3200 K for 4.5 ps, cooled it to 1400 K in 9 ps and then to 100 K, and relaxed it. r²SCAN at 500 eV (PAW, Γ point, dipole correction) then relaxed it for up to 12 steps, towards 0.12 eV/Å. Atoms tagged 0 stayed where the potentials put them, and those tagged 2 moved as one body. The undoped stacks' and crystalline oxides' values were calculated beforehand in the DFT code, with the same PAW files. A threshold shift is the vacuum step of a blank, which is the same stack with a layer of HfO₂, less this stack's.", "check_against_measurements": "This method missed its check: for six elements, differences between mean shifts were 0.32 V off, where 0.25 was allowed and predicting no change gives 0.44. That supports a large change's direction, and not its size. The other quantities are unchecked. Measured with Al alone, in other stacks: +40 mV for each 10¹⁴/cm² (Suarez-Segovia et al., IEEE Electron Device Letters), and +0.12 V for 0.56 nm of its oxide (Zheng et al., IEEE Transactions on Electron Devices, 2022). No measured shift was compared for Sn.", "limits": "There is no silicon channel, gate metal or fixed charge, and the layer was put at the interface by hand. The potentials have no explicit long-range electrostatics. PET-MAD's energies favour large dipoles more than r²SCAN's do, so it probably exaggerates differences between layers. The slab's free faces can set its gap. The melt's height is fixed by an assumed volume for each oxide, which the added thickness mostly repeats.", "note": "This is one small glass. Its step scatters from glass to glass by 0.6 to 1.2 V, depending on the layer, so only the mean of many is a prediction. A state's shares are as the DFT code divides it among the atoms, and another division would give other shares.", "zero_of_the_shifts": "The blank only adds HfO₂ to HfO₂, which should shift nothing, yet its vacuum step lies 0.26 ± 0.05 V from that of the stack with no layer, for an unknown cause. So the zero of these shifts is unsure by about that much, and those from the blank were mostly more negative than the measured ones. This layer's mean shift is negative from the blank and positive from the stack with no layer, so the calculation doesn't show which way it moves a threshold.", "threshold_shift_of_all_cells_V": {"mean": -0.05, "standard_error": 0.076, "cells": 117, "mean_from_the_stack_with_no_layer": 0.253}, "r2SCAN": {"vacuum_step_hafnia_less_silica_eV": -2.555, "slab_gap_eV": 3.115, "highest_filled_state_shares": {"O": 0.95, "Si": 0.03, "Hf": 0.0, "Sn": 0.0, "Al": 0.01}, "lowest_empty_state_shares": {"O": 0.54, "Si": 0.01, "Hf": 0.13, "Sn": 0.29, "Al": 0.02}, "threshold_shift_V": 0.936, "largest_force_left_eV_per_angstrom": 0.101, "dopants": {"Al": {"effective_coordination_number": 4.37, "oxygen_bond_angstrom": 1.809, "share_of_its_oxygens_on_Si": 0.33, "share_of_its_oxygens_on_Hf": 0.67}, "Sn": {"effective_coordination_number": 5.48, "oxygen_bond_angstrom": 2.081, "share_of_its_oxygens_on_Si": 0.25, "share_of_its_oxygens_on_Hf": 0.75}}, "Si_O_Si_bridges": 40, "oxygens_on_one_Si": 16, "O_O_bonds": 0}, "structure_from_the_learned_potentials": {"cell_angstrom": [10.5, 10.5, 29.0], "elements": "O O O O O O Si Si O Si Si O Si Si O O O Si O O O O O Si O Si O O O O O O Si O O Si Si Si O Si O O O O Si O O O Si O O Si Si Si O Si O O O Si O Si O O O Si O O O Si O O O Hf O Hf O O Hf O O O O O Hf Hf O O O O O O Hf O Hf O O O O Hf O O O O O O Hf Hf Hf Hf O O Hf O O O Hf Hf O O O Hf O O O Hf Hf Hf O Hf O O O Hf Hf O O Hf O O O O O Hf Sn O Al Al O Al O Sn O Al Al O O Al O O O O O O O", "tags": "010010110101110000001111100001100101110110010101000011100010001111111111211221122212122212112112111122211112121122222122212122222121121112112111111111111111111111111", "positions_angstrom": [[6.141, 8.973, 7.52], [1.833, 4.087, 13.872], [9.391, 1.949, 9.28], [10.166, 5.298, 6.474], [0.798, 7.795, 10.182], [6.963, 2.756, 8.632], [8.34, 3.19, 9.39], [3.913, 8.694, 13.491], [1.742, 6.793, 5.702], [4.69, 8.712, 10.623], [8.683, 5.002, 7.08], [7.846, 10.009, 13.328], [1.02, 1.822, 16.662], [6.399, 10.169, 12.552], [5.403, 3.307, 6.674], [3.148, 7.397, 7.878], [1.824, 9.548, 8.203], [3.17, 6.574, 6.474], [3.683, 3.306, 8.652], [4.172, 9.455, 9.269], [6.093, 9.318, 11.192], [8.587, 2.102, 13.295], [9.151, 6.692, 11.348], [3.542, 3.37, 10.279], [4.799, 7.162, 10.293], [0.199, 6.823, 6.224], [8.494, 9.266, 6.796], [4.538, 7.1, 5.746], [6.724, 8.22, 5.224], [4.021, 1.931, 10.714], [1.762, 1.406, 15.3], [7.877, 6.436, 6.858], [0.592, 8.653, 8.79], [10.369, 3.584, 12.218], [10.077, 9.801, 9.273], [9.05, 0.423, 9.722], [0.191, 7.18, 11.584], [4.914, 10.403, 16.369], [7.638, 0.006, 9.034], [7.786, 6.124, 12.023], [6.276, 9.479, 16.226], [3.407, 5.007, 6.726], [8.854, 4.558, 8.653], [1.117, 5.902, 12.004], [5.357, 8.448, 6.163], [8.164, 4.828, 12.976], [4.016, 9.436, 6.505], [3.081, 1.224, 13.225], [8.147, 7.855, 6.014], [7.968, 3.675, 6.394], [6.979, 1.038, 6.687], [7.304, 10.127, 7.508], [8.776, 3.44, 12.399], [5.403, 5.696, 10.135], [0.01, 0.283, 13.503], [4.506, 4.257, 7.641], [0.11, 7.644, 7.626], [5.345, 5.358, 8.554], [6.958, 7.145, 12.947], [3.329, 9.028, 7.953], [9.567, 7.525, 5.246], [6.842, 2.643, 7.022], [8.064, 3.306, 10.956], [9.007, 0.417, 11.31], [3.638, 8.757, 11.895], [9.056, 0.581, 12.91], [4.488, 4.582, 10.833], [6.091, 1.185, 12.331], [6.883, 5.71, 10.741], [1.292, 4.328, 12.288], [0.16, 8.141, 12.872], [2.507, 9.231, 14.182], [10.332, 3.637, 23.774], [3.374, 9.093, 18.542], [10.213, 5.375, 19.979], [10.33, 10.327, 22.248], [5.081, 9.209, 21.961], [5.13, 8.047, 18.254], [5.09, 6.62, 19.665], [5.08, 6.487, 21.762], [5.081, 3.957, 21.952], [6.829, 3.638, 23.771], [5.162, 5.243, 18.191], [8.58, 9.212, 21.955], [4.957, 1.395, 19.716], [6.83, 5.076, 22.242], [10.333, 6.443, 23.713], [10.328, 1.194, 23.725], [3.132, 4.129, 16.236], [1.58, 9.207, 21.956], [10.03, 5.609, 16.592], [3.35, 5.27, 20.022], [1.58, 7.735, 23.345], [3.266, 2.569, 19.898], [3.5, 2.681, 14.761], [8.581, 3.962, 21.959], [8.781, 7.578, 15.07], [1.574, 10.002, 18.493], [6.947, 7.908, 19.921], [6.82, 9.234, 18.363], [5.088, 1.236, 21.764], [8.58, 6.49, 21.759], [3.328, 8.883, 23.776], [8.513, 10.358, 18.32], [2.26, 7.557, 17.629], [3.255, 7.735, 20.003], [6.513, 7.76, 14.753], [1.58, 2.488, 23.35], [8.614, 6.806, 19.625], [5.08, 7.736, 23.348], [3.411, 0.026, 20.112], [6.792, 5.266, 20.165], [10.333, 5.074, 22.242], [3.331, 6.441, 23.717], [1.585, 6.484, 21.759], [10.329, 8.885, 23.772], [3.33, 10.322, 22.247], [1.624, 6.572, 19.439], [6.83, 6.444, 23.716], [6.831, 8.886, 23.774], [8.582, 1.242, 21.764], [1.582, 1.256, 19.617], [1.582, 3.955, 21.955], [8.431, 7.962, 17.732], [3.332, 3.635, 23.772], [3.332, 5.073, 22.242], [8.58, 7.74, 23.344], [5.082, 2.49, 23.346], [3.333, 1.193, 23.717], [8.777, 1.353, 19.637], [1.577, 1.235, 21.767], [0.528, 8.949, 15.965], [4.709, 1.32, 15.697], [6.831, 10.328, 22.249], [9.932, 4.191, 18.248], [10.334, 0.166, 20.187], [2.142, 3.681, 11.073], [8.581, 2.489, 23.351], [6.785, 0.332, 20.03], [0.022, 2.602, 19.446], [6.835, 1.195, 23.724], [1.564, 4.933, 18.175], [4.65, 3.256, 13.405], [3.493, 3.96, 18.371], [1.329, 4.996, 15.75], [6.778, 6.366, 16.012], [2.254, 8.256, 15.881], [10.415, 7.907, 14.571], [10.37, 0.877, 17.199], [8.459, 6.536, 16.515], [5.327, 9.581, 13.69], [10.252, 9.384, 17.805], [5.044, 0.12, 18.057], [4.53, 1.876, 12.33], [6.718, 4.279, 18.635], [1.441, 6.847, 15.017], [5.486, 2.915, 18.592], [1.702, 0.333, 13.865], [3.568, 9.45, 16.437], [0.301, 3.288, 16.474], [10.426, 7.83, 19.26], [4.401, 7.478, 14.437], [8.142, 3.068, 18.682], [2.217, 2.079, 17.769], [8.162, 5.446, 18.11]]}, "structure_after_r2SCAN": {"cell_angstrom": [10.5, 10.5, 29.0], "elements": "O O O O O O Si Si O Si Si O Si Si O O O Si O O O O O Si O Si O O O O O O Si O O Si Si Si O Si O O O O Si O O O Si O O Si Si Si O Si O O O Si O Si O O O Si O O O Si O O O Hf O Hf O O Hf O O O O O Hf Hf O O O O O O Hf O Hf O O O O Hf O O O O O O Hf Hf Hf Hf O O Hf O O O Hf Hf O O O Hf O O O Hf Hf Hf O Hf O O O Hf Hf O O Hf O O O O O Hf Sn O Al Al O Al O Sn O Al Al O O Al O O O O O O O", "tags": "010010110101110000001111100001100101110110010101000011100010001111111111211221122212122212112112111122211112121122222122212122222121121112112111111111111111111111111", "positions_angstrom": [[6.141, 8.973, 7.52], [1.819, 4.126, 13.854], [9.391, 1.949, 9.28], [10.166, 5.298, 6.474], [0.823, 7.797, 10.173], [6.963, 2.756, 8.632], [8.341, 3.189, 9.383], [3.914, 8.72, 13.46], [1.742, 6.793, 5.702], [4.705, 8.725, 10.611], [8.683, 5.002, 7.08], [7.838, 10.032, 13.332], [1.016, 1.898, 16.615], [6.401, 10.213, 12.538], [5.403, 3.307, 6.674], [3.148, 7.397, 7.878], [1.824, 9.548, 8.203], [3.17, 6.574, 6.474], [3.683, 3.306, 8.652], [4.172, 9.455, 9.269], [6.091, 9.36, 11.188], [8.614, 2.118, 13.299], [9.173, 6.68, 11.314], [3.55, 3.38, 10.272], [4.84, 7.176, 10.307], [0.199, 6.823, 6.224], [8.494, 9.266, 6.796], [4.538, 7.1, 5.746], [6.724, 8.22, 5.224], [4.054, 1.953, 10.717], [1.755, 1.444, 15.271], [7.877, 6.436, 6.858], [0.592, 8.653, 8.79], [10.374, 3.598, 12.19], [10.077, 9.801, 9.273], [9.05, 0.423, 9.714], [0.203, 7.184, 11.557], [4.916, 10.469, 16.315], [7.638, 0.006, 9.034], [7.807, 6.124, 11.99], [6.276, 9.544, 16.183], [3.407, 5.007, 6.726], [8.854, 4.558, 8.653], [1.137, 5.918, 11.984], [5.357, 8.448, 6.163], [8.186, 4.843, 12.964], [4.016, 9.436, 6.505], [3.086, 1.296, 13.201], [8.147, 7.855, 6.014], [7.968, 3.675, 6.394], [6.979, 1.038, 6.687], [7.304, 10.127, 7.508], [8.784, 3.448, 12.384], [5.412, 5.7, 10.129], [0.019, 0.288, 13.492], [4.506, 4.257, 7.641], [0.11, 7.644, 7.626], [5.345, 5.358, 8.554], [6.993, 7.171, 12.9], [3.329, 9.028, 7.953], [9.567, 7.525, 5.246], [6.842, 2.643, 7.022], [8.063, 3.298, 10.954], [8.996, 0.418, 11.308], [3.641, 8.778, 11.872], [9.06, 0.591, 12.902], [4.481, 4.601, 10.831], [6.119, 1.236, 12.348], [6.895, 5.686, 10.73], [1.293, 4.344, 12.259], [0.164, 8.157, 12.835], [2.516, 9.281, 14.15], [10.331, 3.749, 23.714], [3.379, 9.178, 18.498], [10.203, 5.469, 19.923], [10.33, 10.439, 22.189], [5.08, 9.321, 21.901], [5.128, 8.124, 18.211], [5.086, 6.702, 19.604], [5.079, 6.599, 21.702], [5.08, 4.069, 21.892], [6.828, 3.75, 23.712], [5.158, 5.331, 18.133], [8.58, 9.324, 21.896], [4.954, 1.483, 19.654], [6.83, 5.188, 22.182], [10.332, 6.555, 23.654], [10.328, 1.306, 23.666], [3.121, 4.214, 16.203], [1.579, 9.319, 21.897], [10.021, 5.67, 16.533], [3.346, 5.36, 19.963], [1.579, 7.847, 23.286], [3.264, 2.656, 19.842], [3.491, 2.755, 14.724], [8.581, 4.074, 21.9], [8.795, 7.67, 15.037], [1.571, 10.072, 18.453], [6.948, 7.994, 19.867], [6.817, 9.311, 18.308], [5.087, 1.348, 21.705], [8.58, 6.601, 21.699], [3.327, 8.995, 23.716], [8.518, 10.415, 18.282], [2.265, 7.636, 17.588], [3.252, 7.826, 19.958], [6.534, 7.811, 14.686], [1.58, 2.6, 23.29], [8.608, 6.889, 19.559], [5.079, 7.848, 23.289], [3.414, 0.122, 20.056], [6.795, 5.348, 20.102], [10.332, 5.186, 22.183], [3.33, 6.552, 23.658], [1.584, 6.596, 21.7], [10.328, 8.996, 23.713], [3.33, 10.433, 22.188], [1.621, 6.668, 19.378], [6.829, 6.556, 23.657], [6.83, 8.997, 23.714], [8.581, 1.354, 21.705], [1.573, 1.348, 19.551], [1.582, 4.067, 21.896], [8.428, 8.03, 17.679], [3.331, 3.746, 23.713], [3.331, 5.185, 22.183], [8.579, 7.851, 23.284], [5.081, 2.602, 23.287], [3.332, 1.304, 23.657], [8.775, 1.436, 19.572], [1.576, 1.347, 21.708], [0.545, 9.024, 15.93], [4.698, 1.391, 15.662], [6.83, 10.439, 22.19], [9.923, 4.27, 18.196], [10.332, 0.262, 20.136], [2.146, 3.678, 11.066], [8.58, 2.601, 23.291], [6.786, 0.432, 19.976], [0.015, 2.695, 19.402], [6.834, 1.307, 23.665], [1.558, 5.02, 18.132], [4.674, 3.31, 13.398], [3.49, 4.046, 18.325], [1.325, 5.06, 15.702], [6.786, 6.41, 15.932], [2.27, 8.315, 15.84], [10.425, 7.983, 14.533], [10.37, 0.971, 17.203], [8.458, 6.61, 16.453], [5.314, 9.628, 13.669], [10.258, 9.465, 17.75], [5.039, 0.197, 18.004], [4.56, 1.925, 12.326], [6.716, 4.362, 18.565], [1.445, 6.911, 14.993], [5.485, 3.003, 18.54], [1.715, 0.386, 13.831], [3.577, 9.511, 16.393], [0.298, 3.359, 16.426], [10.424, 7.923, 19.212], [4.405, 7.507, 14.4], [8.137, 3.149, 18.634], [2.213, 2.16, 17.718], [8.157, 5.526, 18.05]]}, "run_times": ["melt and quench of 2 cells with the learned potential PET-MAD, 64 runs (165 atoms): 2,051 to 6,573 s each on 4 vCPUs (AMD EPYC, Intel Xeon).", "r²SCAN relaxation, 127 runs (165 atoms): 98 to 1,062 s each on 16 vCPUs (AMD EPYC, Intel Xeon).", "HSE06 single point, 3 runs (165 atoms): 389 to 684 s each on 16 vCPUs (AMD EPYC)."]}